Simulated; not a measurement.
{"formula": "Ti5Fe4Pd", "space_group": "P4/mmm", "property": "relaxed structure and formation energy", "method": {"name": "r²SCAN", "program": "dft", "known_error": "On magnetic metals in our tests, it missed measured formation enthalpies by 0.08 eV per atom and volumes by 2% on average. Its competing phases and elements may have used any of our builds. Put on one zero, their energies agreed within 0.13 meV per atom in nine of ten, but about one magnetic run in fifty ended in another state."}, "notes": ["A learned potential took the relaxation's first steps, and DFT finished it. No distortion of lower symmetry was looked for, except any that an order of spins or orbitals brings, so the crystal may be unstable against one.", "The hull is built from a list of measured and predicted phases of these elements, in the same method. Most of those were relaxed by a learned potential and then loosely by DFT, which in a few left the potential's cell as it was.", "In our tests the cohesive energies of 22 transition metals missed by 0.4 eV per atom on average, and a compound carries its elements' errors in proportion.", "The states at the Fermi level are averaged over about 0.1 eV.", "A label such as Ti1 counts that element's sites, in the structure's order.", "The formation energy is relative to ω-Ti (lower in r²SCAN than its usual form), ferromagnetic bcc Fe and fcc Pd (ferromagnetic in r²SCAN, unlike the real metal; the moments lower that metal by about 10 meV per Pd atom).", "Our list of phases has no other structure of this formula, so none was compared.", "r²SCAN puts the magnetic metals Cr, Fe and Co too low in energy beside many of their compounds, so one that has been made can seem unstable, most of all where that element is among its competing phases. In our tests, the formation energies of CoSb, Co₂P, Zr₂Co, HfCo₂, FeGe, FeSi and Cr₃Si lay about 0.1 to 0.2 eV per atom above measured ones, but those of Pt's alloys with Cr or Fe (CrPt₃, FePt, FePt₃ and Fe₃Pt) lay about as far below.", "r²SCAN can give a metal moments that are too large, or that the real one lacks, and can choose the wrong order."], "caution": "Some of these results are doubtful; see the notes after them.", "structure": {"cell": {"a": 2.996, "c": 15.407}, "sites": [["Ti", "1a", 0, 0, 0], ["Ti", "2g", 0, 0, 0.1935], ["Ti", "2g", 0, 0, 0.3853], ["Fe", "2h", 0.5, 0.5, 0.0977], ["Fe", "2h", 0.5, 0.5, 0.2946], ["Pd", "1d", 0.5, 0.5, 0.5]], "relaxed_in": "r²SCAN", "before_relaxation": {"source": "a calculated one from the Alexandria database", "space_group": "P4/mmm", "cell": {"a": 2.92, "c": 15.806}, "sites": [["Ti", "1a", 0, 0, 0], ["Ti", "2g", 0, 0, 0.1888], ["Ti", "2g", 0, 0, 0.379], ["Fe", "2h", 0.5, 0.5, 0.0943], ["Fe", "2h", 0.5, 0.5, 0.284], ["Pd", "1d", 0.5, 0.5, 0.5]]}}, "values": {"formation_energy_eV_per_atom": -0.284, "energy_above_hull_meV_per_atom": 9, "cohesive_energy_eV_per_atom": 4.9, "band_gap_eV": 0.0, "states_at_fermi_level_per_eV_per_atom": 0.66, "unenhanced_sommerfeld_coefficient_mJ_per_K2_per_mol_of_atoms": 1.55, "density_g_per_cm3": 6.83, "volume_Å3_per_atom": 13.83, "magnetic_order": "antiferromagnetic", "kind_of_order_is_decided_in_this_method": false, "net_moment_μB_per_formula_unit": 0.0, "dimensions_of_bonding": 3, "is_polar": false, "nearest_neighbours_Å": {"Ti–Fe": 2.54, "Ti–Pd": 2.76}, "neighbours": {"Ti1": "8 Fe at 2.60 Å and 6 Ti (2 at 2.98 and 4 at 3.00 Å)", "Ti2": "8 Fe (4 at 2.58 and 4 at 2.63 Å) and 6 Ti (1 at 2.96, 1 at 2.98 and 4 at 3.00 Å)", "Ti3": "4 Fe at 2.54 Å, 4 Pd at 2.76 Å and 5 Ti (1 at 2.96 and 4 at 3.00 Å)", "Fe1": "8 Ti (4 at 2.58 and 4 at 2.60 Å) and 6 Fe (4 at 3.00, 1 at 3.01 and 1 at 3.03 Å)", "Fe2": "8 Ti (4 at 2.54 and 4 at 2.63 Å) and 5 Fe (4 at 3.00 and 1 at 3.03 Å)", "Pd": "8 Ti at 2.76 Å and 4 Pd at 3.00 Å"}, "shortest_distances_of_other_pairs_Å": {"Fe–Pd": 3.16}, "lowest_mixture_of_other_formulas": [{"formula": "TiFe", "space_group": "Pm-3m", "share_of_atoms": 0.8, "formation_energy_eV_per_atom": -0.228, "structure_is_from": "the Materials Project"}, {"formula": "Ti2Pd3", "space_group": "Cmcm", "share_of_atoms": 0.125, "formation_energy_eV_per_atom": -0.616, "structure_is_from": "the Materials Project"}, {"formula": "Ti2Pd", "space_group": "I4/mmm", "share_of_atoms": 0.075, "formation_energy_eV_per_atom": -0.453, "structure_is_from": "the Materials Project"}], "energy_above_that_mixture_meV_per_atom": 9}, "notes_on_the_results": {"notes": ["The magnetic order is undecided, since the lowest states are too close to rank with confidence."]}, "run_times": {"relaxation_and_ground_state": ["The learned potential PET-OMat, first guess at the structure, which DFT may not use (10 atoms): 10 s on 4 vCPUs (AMD EPYC).", "r²SCAN single point, 3 runs (10 atoms, spin-polarised): from 34 s (64 k-points) to 82 s (392 k-points, light settings) on 4 vCPUs (AMD EPYC), summing to 2.8 min.", "r²SCAN relaxation, 3 runs (spin-polarised): from 26 s (10 atoms, 676 k-points, 5 steps) to 37 s (20 atoms, 144 k-points, 7 steps) on 16 vCPUs (AMD EPYC), summing to 96 s.", "r²SCAN relaxation (10 atoms, 288 k-points, 7 steps): 30 s on 4 vCPUs (AMD EPYC).", "r²SCAN single point, 42 runs (10 atoms, light settings): from 10 s (324 k-points) to 86 s (324 k-points, spin-polarised) on 4 vCPUs (AMD EPYC), summing to 29 min.", "r²SCAN single point, 23 runs (spin-polarised): from 9 s (20 atoms, 162 k-points, light settings) to 87 s (20 atoms, 200 k-points, light settings) on 16 vCPUs (AMD EPYC), summing to 13 min.", "r²SCAN single point (20 atoms, 200 k-points, spin-polarised, light settings): 60 s on 32 vCPUs (AMD EPYC).", "r²SCAN relaxation, 2 runs (20 atoms, 144 k-points, spin-polarised, 9 steps): 3.2 to 3.8 min each on 16 vCPUs (AMD EPYC).", "r²SCAN single point with band energies (20 atoms, 338 k-points, bands at 126 k-points, spin-polarised): 55 s on 16 vCPUs (AMD EPYC).", "Together these used 8.8 vCPU-hours."]}}